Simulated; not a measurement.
{"formula": "Cr2MnCo5", "space_group": "I4/mmm", "property": "relaxed structure and formation energy", "method": {"name": "r²SCAN", "program": "dft", "known_error": "On magnetic metals in our tests, it missed measured formation enthalpies by 0.08 eV per atom and volumes by 2% on average. Its competing phases and elements may have used any of our builds. Put on one zero, their energies agreed within 0.13 meV per atom in nine of ten, but about one magnetic run in fifty ended in another state."}, "notes": ["A learned potential took the relaxation's first steps, and DFT finished it. No distortion of lower symmetry was looked for, except any that an order of spins or orbitals brings, so the crystal may be unstable against one.", "The hull is built from a list of measured and predicted phases of these elements, in the same method. Most of those were relaxed by a learned potential and then loosely by DFT, which in a few left the potential's cell as it was.", "In our tests the cohesive energies of 22 transition metals missed by 0.4 eV per atom on average, and a compound carries its elements' errors in proportion.", "The states at the Fermi level are averaged over about 0.1 eV.", "A label such as Co1 counts that element's sites, in the structure's order.", "Our list of phases has no other structure of this formula, so none was compared.", "r²SCAN puts the magnetic metals Cr, Fe and Co too low in energy beside many of their compounds, so one that has been made can seem unstable, most of all where that element is among its competing phases. In our tests, the formation energies of CoSb, Co₂P, Zr₂Co, HfCo₂, FeGe, FeSi and Cr₃Si lay about 0.1 to 0.2 eV per atom above measured ones, but those of Pt's alloys with Cr or Fe (CrPt₃, FePt, FePt₃ and Fe₃Pt) lay about as far below.", "r²SCAN can give a metal moments that are too large, or that the real one lacks, and can choose the wrong order."], "values": {"formation_energy_eV_per_atom": 0.114, "energy_above_hull_meV_per_atom": 171, "cohesive_energy_eV_per_atom": 4.12, "band_gap_eV": 0.0, "states_at_fermi_level_per_eV_per_atom": 0.85, "unenhanced_sommerfeld_coefficient_mJ_per_K2_per_mol_of_atoms": 2.0, "density_g_per_cm3": 7.96, "volume_Å3_per_atom": 11.83, "magnetic_order": "antiferromagnetic", "kind_of_order_is_decided_in_this_method": true, "net_moment_μB_per_formula_unit": 0.0, "dimensions_of_bonding": 3, "is_polar": false, "nearest_neighbours_Å": {"Co–Co": 2.47, "Cr–Cr": 2.47, "Mn–Co": 2.47}, "neighbours": {"Cr": "4 Cr at 2.47 Å and 8 Co (4 at 2.61 and 4 at 2.67 Å) [cuboctahedron]", "Mn": "12 Co (4 at 2.47 and 8 at 2.58 Å) [cuboctahedron]", "Co1": "4 Mn at 2.47 Å and 8 Co at 2.58 Å [cuboctahedron]", "Co2": "6 Co (4 at 2.47 and 2 at 2.58 Å), 2 Mn at 2.58 Å and 4 Cr (2 at 2.61 and 2 at 2.67 Å) [cuboctahedron]"}, "shortest_distances_of_other_pairs_Å": {"Mn–Mn": 3.49, "Cr–Mn": 3.83}, "lowest_mixture_of_other_formulas": [{"formula": "MnCo2", "space_group": "Cmmm", "share_of_atoms": 0.375, "formation_energy_eV_per_atom": -0.151, "structure_is_from": "our own calculations"}, {"formula": "Co", "share_of_atoms": 0.375}, {"formula": "Cr", "share_of_atoms": 0.25}], "energy_above_that_mixture_meV_per_atom": 171}, "structure": {"cell": {"a": 3.495, "c": 15.501}, "sites": [["Cr", "4e", 0, 0, 0.2474], ["Mn", "2a", 0, 0, 0], ["Co", "2b", 0, 0, 0.5], ["Co", "8g", 0, 0.5, 0.1227]], "relaxed_in": "r²SCAN", "before_relaxation": {"source": "a calculated one from the Alexandria database", "space_group": "I4/mmm", "cell": {"a": 3.502, "c": 14.085}, "sites": [["Cr", "4e", 0, 0, 0.2497], ["Mn", "2a", 0, 0, 0], ["Co", "2b", 0, 0, 0.5], ["Co", "8g", 0, 0.5, 0.1261]]}}, "notes_on_the_results": {"notes": ["The formation energy is relative to antiferromagnetic bcc Cr, antiferromagnetic δ-Mn (lower in r²SCAN than its usual form) and ferromagnetic fcc Co (lower in r²SCAN than its usual form)."]}, "run_times": {"relaxation_and_ground_state": ["The learned potential PET-OMat, first guess at the structure, which DFT may not use (8 atoms): 8 s on 4 vCPUs (Intel Xeon).", "r²SCAN single point, 58 runs (spin-polarised): from 8 s (8 atoms, 100 k-points) to 2.0 min (8 atoms, 512 k-points, light settings) on 4 vCPUs (AMD EPYC), summing to 26 min.", "r²SCAN single point, 15 runs (16 atoms, spin-polarised): from 10 s to 44 s (both of those: 256 k-points, light settings) on 16 vCPUs (AMD EPYC), summing to 4.8 min.", "r²SCAN relaxation, 9 runs (spin-polarised): from 9 s (8 atoms, 1,125 k-points, 4 steps) to 24 s (16 atoms, 256 k-points, 7 steps) on 16 vCPUs (AMD EPYC), summing to 2.6 min.", "r²SCAN single point, 2 runs (8 atoms, 512 k-points, spin-polarised, light settings): 46 to 69 s each on 4 vCPUs (AMD EPYC).", "r²SCAN single point with band energies (16 atoms, 484 k-points, bands at 130 k-points, spin-polarised): 52 s on 16 vCPUs (AMD EPYC).", "Together these used 4.1 vCPU-hours."]}}